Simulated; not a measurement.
{"formula": "CaAgMnCl6", "space_group": "P-31c", "property": "relaxed structure and formation energy", "method": {"name": "r²SCAN+U (U = 1.7 eV on Mn)", "program": "dft", "known_error": "On oxides and halides with a U in our tests, it missed measured formation enthalpies by 0.03 eV per atom and volumes by 1% on average. Its competing phases and elements may have used any of our builds. Put on one zero, their energies agreed within 0.13 meV per atom in nine of ten, but about one magnetic run in fifty ended in another state."}, "notes": ["A learned potential took the relaxation's first steps, and DFT finished it. No distortion of lower symmetry was looked for, except any that an order of spins or orbitals brings, so the crystal may be unstable against one.", "The hull is built from a list of measured and predicted phases of these elements, in the same method. Most of those were relaxed by a learned potential and then loosely by DFT, which in a few left the potential's cell as it was.", "The energies of the metals with a U, and of O₂, F₂ and Cl₂, each have a shift that is fitted to measured formation enthalpies.", "The states at the Fermi level are averaged over about 0.1 eV.", "The formation energy is relative to fcc Ag, fcc Ca, Mn's fitted energy and Cl₂'s fitted energy.", "Our list of phases has no other structure of this formula, so none was compared.", "r²SCAN+U can choose the wrong magnetic order, or give one to a crystal that really has none."], "caution": "Some of these results are doubtful; see the notes after them.", "values": {"formation_energy_eV_per_atom": -1.593, "energy_above_hull_meV_per_atom": 33, "band_gap_eV": 0.0, "states_at_fermi_level_per_eV_per_atom": 0.23, "unenhanced_sommerfeld_coefficient_mJ_per_K2_per_mol_of_atoms": 0.53, "density_g_per_cm3": 3.19, "volume_Å3_per_atom": 24.06, "magnetic_order": "ferromagnetic", "kind_of_order_is_decided_in_this_method": true, "net_moment_μB_per_formula_unit": 4.0, "dimensions_of_bonding": 3, "is_polar": false, "nearest_neighbours_Å": {"Mn–Cl": 2.46, "Ag–Cl": 2.68, "Ca–Cl": 2.73}, "neighbours": {"Ag": "6 Cl at 2.68 Å [AgCl₆ octahedron]", "Ca": "6 Cl at 2.73 Å [CaCl₆ octahedron, angles 81 to 95°]", "Mn": "6 Cl at 2.46 Å [MnCl₆ octahedron]", "Cl": "1 Mn at 2.46 Å, 1 Ag at 2.68 Å and 1 Ca at 2.73 Å"}, "shortest_distances_of_other_pairs_Å": {"Ca–Mn": 3.79}, "lowest_mixture_of_other_formulas": [{"formula": "CaCl2", "space_group": "Pbcn", "share_of_atoms": 0.333, "formation_energy_eV_per_atom": -2.724, "structure_is_from": "the Materials Project"}, {"formula": "Ag3Cl5", "space_group": "C2/m", "share_of_atoms": 0.296, "formation_energy_eV_per_atom": -0.569, "structure_is_by_analogy": true}, {"formula": "MnCl2", "space_group": "R-3m", "share_of_atoms": 0.222, "formation_energy_eV_per_atom": -1.637, "structure_is_from": "the Materials Project"}, {"formula": "MnCl3", "space_group": "P-1", "share_of_atoms": 0.148, "formation_energy_eV_per_atom": -1.249, "structure_is_by_analogy": true}], "energy_above_that_mixture_meV_per_atom": 33}, "structure": {"cell": {"a": 6.565, "c": 11.606}, "sites": [["Ag", "2b", 0, 0, 0], ["Ca", "2c", "1/3", "2/3", 0.25], ["Mn", "2d", "2/3", "1/3", 0.25], ["Cl", "12i", 0.0325, 0.3561, 0.6274]], "relaxed_in": "r²SCAN+U (U = 1.7 eV on Mn)", "before_relaxation": {"source": "a calculated one from the Alexandria database", "space_group": "P-31c", "cell": {"a": 6.606, "c": 11.77}, "sites": [["Ag", "2b", 0, 0, 0], ["Ca", "2c", "1/3", "2/3", 0.25], ["Mn", "2d", "2/3", "1/3", 0.25], ["Cl", "12i", 0.0388, 0.3657, 0.6305]]}}, "notes_on_the_results": {"notes": ["Through its 6 Cl, Ag shares corners with 6 Ca and 6 Mn. Through its 6 Cl, Ca shares edges with 3 Mn, and corners with 6 Ag. Through its 6 Cl, Mn shares edges with 3 Ca, and corners with 6 Ag.", "The Mn ions lie on a symmetry axis and, by a rough count from the net moment, may have their d level partly filled. Uniform strains that split it led to no clearly lower state, but no run started from a Jahn–Teller distortion that alternates from ion to ion. So r²SCAN+U could have missed a gap that needs such a distortion, or an order of the orbitals or charges.", "Occupations of the d shells' natural orbitals, out of 1 for each spin, with U = 1.7 eV on Mn: Mn, majority 1.00 × 3, 0.90 × 2 and minority 0.14 × 2, 0.04 × 3.", "The electrons with a U may settle in several states, and this is the lowest that a search found in this cell.", "It has no gap, as the valence and conduction bands overlap, by at least 0.22 eV.", "The crystal comes out as a metal with its U, which suits insulators: a U favours moments, and an order of charges or orbitals that would open a gap can be missed."]}, "run_times": {"relaxation_and_ground_state": ["The learned potential PET-OMat, first guess at the structure, which DFT may not use (18 atoms): 9 s on 4 vCPUs (Intel Xeon).", "r²SCAN+U single point, 9 runs (18 atoms, spin-polarised): from 10 s (18 k-points, light settings) to 54 s (32 k-points) on 4 vCPUs, summing to 3.7 min.", "r²SCAN+U single point, 16 runs (spin-polarised): from 6 s (18 atoms, 75 k-points, light settings) to 1.9 min (36 atoms, 108 k-points) on 16 vCPUs, summing to 8.6 min.", "r²SCAN+U search for the lowest filling of the orbitals, 3 runs (spin-polarised, light settings): from 18 s (18 atoms, 12 k-points) to 71 s (36 atoms, 4 k-points) on 4 vCPUs (Intel Xeon), summing to 1.8 min.", "r²SCAN+U relaxation, 4 runs (spin-polarised): from 40 s (18 atoms, 144 k-points, 5 steps) to 3.1 min (36 atoms, 54 k-points, 8 steps) on 16 vCPUs (Intel Xeon), summing to 6.9 min.", "r²SCAN+U single point with band energies, 5 runs (18 atoms, 320 k-points, spin-polarised): from 29 s (bands at 24 k-points) to 45 s (bands at 72 k-points) on 16 vCPUs (Intel Xeon), summing to 3.1 min.", "Together these used 5.3 vCPU-hours."]}}